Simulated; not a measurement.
{"material": "amorphous Hf₅₂Nb₂₀La₁₄Ti₁₄ oxide", "family": "optical oxide films and glasses", "design": {"base": "Hf", "second": "Nb", "second_percent": 20, "third": "La", "third_percent": 14, "fourth": "Ti", "fourth_percent": 14}, "nominal_atomic_percent": {"Hf": 17.16, "La": 4.62, "Nb": 6.6, "O": 67.0, "Ti": 4.62}, "method": "One cell of this glass, which learned potentials quenched from the melt and DFT then relaxed. One cell's values scatter about the glass's. Springs kept the hot anions from pairing. So fast a quench leaves more disorder than a real glass has, and the composition may really crystallise or unmix. VASP then calculated the cells in r²SCAN+rVV10 at one k-point, without spin. A cell counts as relaxed if no force is over 0.15 eV/Å. A learned potential proposes how the ions follow a strain or a field, and directions in which it slides are pinned. That can leave one cell's modulus a fifth too high. The moduli are Voigt's averages, an upper bound. Neighbours are counted within 1.32 times the cation's usual distance to its three nearest anions, and their means are over the cations. The mean bond length averages each kind of bond's median. The formation energy is from the elements' crystals and molecules, whose runs had their own cutoff and k-meshes, with no correction. The electrons' responses are plain r²SCAN's. The spectrum is of independent electrons on a finer mesh, with the empty bands raised by HSE06's shift. Tauc's line is fitted where α is 30,000 to 200,000 per cm, and no gap is given where it ends well below the cells' lowest transitions. The index is at 633 nm, from ε∞ in a finite field, with that spectrum's dispersion.", "check_against_measurements": {"summary": "Against measurements on dense films and bulk glasses of oxides and oxynitrides, this method's mean error, and its root-mean-square error in a change, were: density 1% low and 5% (45 cases); Young's modulus 18% low and 21% (29 cases); index 1% high and 3% (34 cases); dielectric constant κ 3% low and 37% (76 cases); Tauc gap 13% low and 23% (31 cases, and 1 with no value). Over amorphous materials of all sorts, they were 1% high and 2% for 50 bond lengths, and 1% high and 13% for 53 coordination numbers. No formation energy or thermal conductivity was compared.", "properties": {"density": {"bar": "met", "least_change_taken_as_resolved": "12%"}, "Young's modulus": {"bar": "missed, with an error in a change of 21% (23% among films), against a bar of 11% and 64% for predicting no change", "least_change_taken_as_resolved": "26%"}, "refractive index": {"bar": "missed, with an error in a change of 4.1% among films, against a bar of 3.5% and 19% for predicting no change", "least_change_taken_as_resolved": "7%"}, "dielectric constant κ": {"bar": "missed, with an error in a change of 37% (45% among films), against a bar of 15% and 90% for predicting no change", "least_change_taken_as_resolved": "57%"}, "Tauc gap": {"bar": "missed, with an error in a change of 23%, against a bar of 9% and 39% for predicting no change", "least_change_taken_as_resolved": "26%"}, "mean bond length": {"bar": "missed, with an error in a change of 2.7% among films, against a bar of 2% and 22% for predicting no change", "least_change_taken_as_resolved": "4%"}, "mean coordination number": {"bar": "missed, with an error in a change of 13% (15% among films), against a bar of 10% and 69% for predicting no change", "least_change_taken_as_resolved": "17%"}}}, "atoms_in_the_cell": {"Hf": 17, "La": 5, "Nb": 7, "O": 67, "Ti": 4}, "density_g_per_cm3": 7.521, "youngs_modulus_gpa": 144.01, "mean_coordination": 6.727, "mean_bond_length_angstrom": 2.16, "formation_energy_ev_per_atom": -3.543, "bulk_modulus_gpa": 132.322, "shear_modulus_gpa": 54.607, "failures": [], "structure_from_the_learned_potential": {"cubic_cell_side_angstrom": 10.784, "positions_angstrom": {"Hf": [[4.599, 3.052, 8.054], [3.764, 2.911, 0.122], [8.304, 1.988, 6.936], [9.436, 9.925, 5.403], [1.163, 8.666, 0.376], [6.559, 5.608, 9.443], [0.686, 1.36, 0.387], [5.666, 2.002, 2.717], [0.344, 6.876, 3.136], [7.634, 7.378, 6.679], [6.412, 4.477, 5.718], [3.422, 2.958, 5.092], [1.101, 0.3, 3.444], [8.851, 7.771, 10.618], [10.441, 4.37, 6.05], [4.138, 10.725, 10.348], [8.965, 1.729, 3.339]], "La": [[3.835, 6.879, 7.159], [5.113, 10.453, 5.932], [6.866, 7.828, 3.262], [0.975, 4.801, 10.345], [1.303, 1.796, 7.758]], "Nb": [[3.531, 8.088, 3.452], [10.63, 7.006, 7.98], [8.04, 4.917, 2.029], [4.385, 5.217, 2.621], [7.624, 10.719, 0.808], [0.979, 3.658, 3.121], [8.549, 2.632, 10.231]], "O": [[5.142, 4.234, 9.68], [10.385, 7.694, 1.25], [6.318, 5.56, 2.525], [10.538, 8.556, 9.535], [7.536, 3.185, 2.957], [2.465, 1.087, 10.232], [4.836, 6.923, 9.601], [7.862, 4.006, 9.235], [2.814, 4.369, 3.482], [9.422, 8.645, 7.244], [7.002, 10.51, 7.547], [1.048, 10.392, 1.459], [0.054, 1.977, 2.316], [2.001, 7.209, 4.461], [1.996, 7.616, 2.017], [3.584, 1.73, 6.774], [8.297, 9.671, 9.839], [9.876, 10.688, 3.544], [4.971, 3.594, 1.654], [0.606, 5.073, 1.923], [3.393, 5.285, 0.851], [5.052, 9.185, 3.724], [4.443, 1.175, 1.288], [3.452, 8.736, 5.804], [9.397, 6.163, 6.738], [2.73, 3.464, 9.076], [7.09, 6.277, 5.088], [1.982, 7.002, 10.044], [9.008, 6.138, 2.953], [7.968, 8.898, 1.43], [4.425, 6.481, 4.206], [8.238, 1.031, 5.129], [4.536, 7.251, 1.884], [9.125, 3.839, 0.954], [10.595, 2.738, 9.972], [0.885, 10.517, 5.498], [7.664, 6.099, 0.413], [8.301, 3.814, 5.854], [7.482, 7.519, 8.929], [10.226, 3.005, 4.328], [7.067, 1.91, 0.404], [0.297, 0.166, 9.402], [4.271, 4.428, 6.478], [10.09, 2.896, 7.342], [8.544, 1.278, 8.912], [9.918, 6.201, 9.577], [1.912, 2.987, 1.065], [4.795, 1.697, 9.49], [5.209, 3.815, 4.143], [6.319, 2.668, 6.973], [0.392, 5.225, 4.33], [7.183, 0.524, 2.613], [6.061, 10.06, 10.614], [3.222, 9.013, 0.194], [4.714, 1.37, 4.328], [9.766, 0.357, 7.016], [4.564, 9.878, 8.534], [7.729, 8.876, 5.2], [0.846, 5.464, 7.633], [2.42, 9.652, 3.687], [10.565, 8.309, 4.574], [2.121, 1.979, 3.754], [6.413, 5.647, 7.437], [1.386, 8.03, 7.208], [1.574, 3.382, 5.945], [9.304, 0.805, 0.726], [5.811, 8.223, 7.091]], "Ti": [[1.563, 8.753, 5.508], [6.351, 9.346, 8.693], [9.637, 10.23, 8.636], [3.628, 7.077, 0.141]]}}, "structure_relaxed_by_dft": {"cubic_cell_side_angstrom": 10.76, "positions_angstrom": {"Hf": [[4.571, 3.033, 8.017], [3.761, 2.919, 0.092], [8.274, 1.976, 6.925], [9.414, 9.923, 5.402], [1.164, 8.654, 0.373], [6.534, 5.602, 9.407], [0.703, 1.379, 0.403], [5.673, 2.0, 2.67], [0.344, 6.855, 3.138], [7.622, 7.38, 6.672], [6.387, 4.482, 5.697], [3.466, 2.938, 5.035], [1.108, 0.298, 3.435], [8.827, 7.735, 10.611], [10.328, 4.408, 6.083], [4.122, 10.71, 10.328], [8.947, 1.698, 3.285]], "La": [[3.819, 6.83, 7.085], [5.132, 10.424, 5.899], [6.835, 7.805, 3.273], [0.944, 4.776, 10.423], [1.28, 1.752, 7.743]], "Nb": [[3.518, 8.057, 3.439], [10.635, 6.989, 7.994], [8.045, 4.913, 2.039], [4.383, 5.196, 2.601], [7.606, 10.679, 0.811], [0.964, 3.635, 3.353], [8.524, 2.635, 10.21]], "O": [[5.126, 4.227, 9.628], [10.372, 7.662, 1.249], [6.333, 5.535, 2.54], [10.512, 8.53, 9.522], [7.53, 3.17, 2.933], [2.449, 1.062, 10.151], [4.809, 6.895, 9.554], [7.841, 3.989, 9.179], [2.848, 4.411, 3.494], [9.403, 8.627, 7.247], [7.022, 10.492, 7.525], [1.058, 10.379, 1.457], [0.082, 1.999, 2.363], [2.013, 7.178, 4.464], [2.001, 7.605, 2.008], [3.529, 1.742, 6.734], [8.29, 9.652, 9.846], [9.869, 10.65, 3.536], [4.992, 3.602, 1.611], [0.617, 5.005, 2.056], [3.38, 5.254, 0.819], [5.025, 9.18, 3.683], [4.428, 1.177, 1.27], [3.453, 8.712, 5.78], [9.355, 6.164, 6.777], [2.718, 3.45, 9.019], [7.111, 6.26, 5.083], [1.949, 6.978, 10.01], [8.987, 6.167, 2.949], [7.958, 8.874, 1.444], [4.465, 6.483, 4.21], [8.235, 1.032, 5.117], [4.52, 7.198, 1.872], [9.124, 3.852, 0.926], [10.569, 2.722, 9.939], [0.889, 10.517, 5.5], [7.63, 6.076, 0.407], [8.262, 3.832, 5.91], [7.455, 7.511, 8.921], [10.085, 3.034, 4.342], [7.04, 1.905, 0.42], [0.292, 0.157, 9.4], [4.266, 4.414, 6.429], [10.091, 2.865, 7.312], [8.534, 1.263, 8.907], [9.889, 6.181, 9.584], [1.932, 2.954, 1.001], [4.798, 1.687, 9.449], [5.222, 3.794, 4.094], [6.28, 2.635, 6.918], [0.313, 5.292, 4.425], [7.161, 0.5, 2.62], [6.042, 10.021, 10.602], [3.218, 8.98, 0.177], [4.734, 1.363, 4.3], [9.761, 0.363, 7.017], [4.564, 9.885, 8.495], [7.705, 8.872, 5.202], [0.83, 5.415, 7.625], [2.396, 9.614, 3.685], [10.562, 8.308, 4.581], [2.179, 1.963, 3.692], [6.378, 5.654, 7.408], [1.389, 8.012, 7.204], [1.515, 3.409, 5.643], [9.284, 0.838, 0.787], [5.793, 8.219, 7.075]], "Ti": [[1.561, 8.747, 5.497], [6.326, 9.335, 8.667], [9.613, 10.196, 8.625], [3.604, 7.04, 0.116]]}}, "run_times": ["melt and quench on the learned potential PET-MAD-S 1.6 (with VASP's single points, to correct its pressure), 6 runs (97 to 103 atoms): 6,191 to 12,297 s each on 4 vCPUs (AMD EPYC).", "r²SCAN+rVV10 relaxation in VASP, 6 runs (97 to 103 atoms): 416 to 2,575 s each on 16 vCPUs (AMD EPYC, Intel Xeon).", "r²SCAN response to a field in VASP, 4 runs (97 to 103 atoms): 1,528 to 6,321 s each on 16 vCPUs (AMD EPYC, Intel Xeon).", "r²SCAN+rVV10 force constants in VASP, 4 runs (97 to 103 atoms): 929 to 1,795 s each on 16 vCPUs (AMD EPYC, Intel Xeon).", "r²SCAN+rVV10 elastic constants in VASP, 6 runs (97 to 103 atoms): 1,405 to 3,349 s each on 16 vCPUs (AMD EPYC, Intel Xeon).", "HSE06 levels in VASP, 4 runs (97 to 103 atoms): 373 to 429 s each on 16 vCPUs (AMD EPYC, Intel Xeon).", "r²SCAN optical spectrum in VASP, 4 runs (97 to 103 atoms): 687 to 1,454 s each on 16 vCPUs (AMD EPYC, Intel Xeon).", "r²SCAN response to a field in VASP (again, by damped steps, as the Born charges had missed their sum rule) (97 atoms): 2,744 s on 16 vCPUs (Intel Xeon)."]}